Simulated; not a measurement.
{"formula": "Ca2Rh3As", "space_group": "R-3m", "property": "optical response and colour of a metal", "method": {"name": "r²SCAN", "program": "dft", "known_error": "In our tests on 21 metals, its reflectance near 633 nm missed the measured one by 4 percentage points in the median, but by 19 to 28 in copper, TiN and AuAl₂, and in an earlier test by 38 in VN."}, "notes": ["The spectrum is that of independent particles, without local fields or spin–orbit coupling. The free electrons' damping isn't calculated, but taken as 0.1 eV. The transitions between bands are smeared by 0.1 eV, and their lifetimes, which would smooth peaks and dips, are left out.", "A reflectance is a flat surface's at normal incidence, and the colour is that of its mirror reflection in daylight. They and ε are means over polarisations. The film is free-standing and has that mean ε, and the sunlight is AM1.5G. The sphere is far smaller than the wavelength, and a value for a range is a mean over photon energy.", "The lowest plasmon is taken as the first energy at which ε₁ rises through zero with an ε₂ under 2, or under 5 if that zero is sharp. The strongest peak of energy loss can lie far higher. Over 8 eV ε₁ often grazes zero, so the plasmon can be many eV wide, and another zero could have counted. Its energy hasn't been tested against measurement."], "values": {"unscreened_plasma_energy_of_free_electrons_eV": 3.93, "least_unscreened_plasma_energy_over_polarisations_eV": 3.63, "polarisation_of_plasmon_and_onset": "along c", "lowest_plasmon_eV": 10.46, "interband_onset_eV": null, "reflectance_percent": {"450 nm": 54, "550 nm": 57, "633 nm": 65, "650 nm": 64}, "permittivity_at_633_nm": {"ε1": -9.1, "ε2": 21}, "interband_ε2": {"0.5 eV": 77, "0.75 eV": 42, "1 eV": 28, "1.25 eV": 32, "1.5 eV": 27, "2 eV": 19, "3 eV": 8.5, "5 eV": 8.1}, "plasmonic_quality_−ε1/ε2_at_633_nm": 0.43, "colour_CIELAB": {"L*": 81, "a*": 4, "b*": 4, "C*": 6}, "sunlight_absorbed_by_an_opaque_piece_percent": 39, "daylight_through_a_10_nm_film_percent": 28, "width_of_hyperbolic_range_eV": 0.0, "absorption_of_a_small_sphere_in_water_um2_per_um3": {"400 to 700 nm": 21, "700 to 1350 nm": 4.9}, "mean_interband_ε2_from_800_to_2500_nm": 39}, "structure": {"cell": {"a": 5.523, "c": 11.922}, "sites": [["Ca", "6c", 0, 0, 0.3725], ["Rh", "9d", 0.5, 0, 0.5], ["As", "3a", 0, 0, 0]], "relaxed_in": "r²SCAN", "starting_structure": "a calculated one from the Alexandria database"}, "ground_state": {"method": "r²SCAN", "program": "dft", "energy_above_hull_meV_per_atom": 0, "magnetic_order": "none"}, "notes_on_the_results": {"notes": ["The free electrons' plasma energy is 3.93 eV (3.6 across c and 4.5 along c). The plasmon is given for light polarised along c, where the crystal conducts best. That polarisation's ε₁ first rises through zero at 4.11 eV, but with an ε₂ of 6.8 that is too damped to count as a plasmon. The lowest zero that is sharp, or has little loss, is the plasmon at 10.46 eV.", "Up to 8 eV, the mean ε₂ of the transitions between bands has a local peak of 8.5 at 5.2 eV. For light polarised along c, the ε₂ of the transitions between bands is already over 1 at 0.3 eV, the lowest energy that is looked at, so no onset is given. A clear window, in which it stays under 1 just above the plasmon, is looked for only where the plasmon lies under 5 eV.", "At 633 nm, depending on the polarisation, it reflects 63% across c and 68% along c, a contrast of 4 points by the unrounded values.", "Between 0.5 and 5 eV, a small sphere of it in water absorbs with its most prominent peak at 4.00 eV, where its cross-section for each volume is 57 μm² per μm³ and ε is −0.65 + 5.5i for the polarisation that absorbs most. The sphere's plasmon needs ε₁ near −3.5 and a small ε₂.", "From 5.80 eV to 6.56 eV, ε₁ is negative for one polarisation and positive for another, and that is the widest of several such stretches. But to count as hyperbolic it has to be larger in size than ε₂ in both, and no such range is 0.05 eV wide. Within that stretch it comes nearest at 6.24 eV, where ε is 0.94 + 5.0i across c and −1.6 + 6.9i along c."]}, "run_times": {"this_property": ["r²SCAN single point with independent-particle optics (6 atoms, 676 k-points, 338-point k-mesh for the optics, 101 bands, k·p interpolation between the k-points): 57 s on 4 vCPUs (AMD EPYC)."]}}